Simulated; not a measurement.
{"subject": "Diffusion of one Ru adatom at a B step (with a triangular microfacet) of Os(0001)", "series": ["Adatoms at a B step (with a triangular microfacet) of Os(0001), in which the adatom changes", "Ru adatoms at a B step (with a triangular microfacet) of metals' close-packed faces, in which the substrate's metal changes"], "substrate": "The cell has Os₁₀₈ and one adatom, in 8.19 × 19.40 Å at 90°, and is 24.8 Å high. It was cut from the hcp crystal (a = 2.731 Å in r²SCAN+rVV10, and r²SCAN+rVV10's c/a of 1.578), with close-packed rows along x, and its lowest 54 atoms are held. The slab is the vicinal (1 0 -1 8) face, whose straight steps have no kinks and lie only four or five rows apart. The clean slab was relaxed in each semilocal method, also from one random shake, which found nothing lower by over 0.02 eV. No other reconstruction was tried, whatever the real face does.", "method": {"r²SCAN+rVV10": "Plane-wave PAW in the DFT code, with a cutoff of 570 eV (the middle of a smooth one), 4 × 2 k-points shifted off Γ, Gaussian smearing of 0.15 eV extrapolated to zero, and a dipole correction. Spin is collinear, with a free moment. Each site and saddle is converged to 0.03 eV/Å on DFT's own forces, and each saddle's DFT curvature along its path is negative or nearly zero, unless a doubt says otherwise. Forces had an SCF tolerance of 1e-6 eV an atom, which is looser than the default. Each energy had the default, and the program's search for lower electronic states.", "PBEsol": "Converged in the same way at its own lattice constant (-0.1%), with a cutoff of 420 eV. r²SCAN+rVV10's points didn't give its barriers, so it had a search of its own, from those paths.", "RPBE": "Converged in the same way at its own lattice constant (+1.2%), with a cutoff of 420 eV. r²SCAN+rVV10's points didn't give its barriers, so it had a search of its own, from those paths.", "search": "The learned potential PET-MAD-S v1.6.0, corrected to this case's 46 r²SCAN+rVV10 points, proposed the structures. From 19 unlike places it found 9 sites and traced 5 paths between sites, and 3 exchanges with one surface atom, of which DFT followed the lowest if it came within about 0.6 eV of the hops. Every energy here is DFT's, but which sites a saddle joins, and the stability of each point in other directions, rest on that corrected potential. An exchange that DFT didn't follow can still end far below the adatom's lowest site.", "left_out": "The energies have no zero-point or thermal part, and no spin–orbit coupling. The cell is neutral, and the surface has no defects but those named."}, "known_errors": ["Against 5 measured barriers along steps, r²SCAN+rVV10's median error is 35% (0.27 eV), and against 10 measured Ehrlich–Schwoebel barriers it is 0.15 eV (120% of their mean size), with 0.68 eV the worst. PBEsol's are 39% and 136%, and RPBE's 30% and 98%. Always guessing the median measured value would err by 18% and 0.05 eV (44%), so both miss our marks. It was noticed afterwards that one measured descent probably counts from a trap at the step's brink. Counted so, r²SCAN+rVV10's median error falls to 0.10 eV (85%), which still misses. Real steps have kinks, at which descent can be easier. On flat faces, mostly of metals, r²SCAN+rVV10's barriers have a median error of 26% against 87 measurements, which misses our mark of 20%.", "Against 26 measured adsorption energies of metal atoms, nearly all on metals, r²SCAN+rVV10's median error is 26% (0.53 eV; always guessing the measured median gives 15%), and it binds too strongly in 21. That misses our mark of 10%.", "A harder search from other starts, begun on another potential, was made for 7 random cases of this sort (1 slower one had not ended, and may do worse). It changed none of 27 barriers by over 0.03 eV, and 1 more had a value in only one of the searches. Rearranged structures are only met by chance, and it met one over 0.1 eV below the usual search's lowest in none of those cases.", "In 4 random cases at steps, one more layer with a finer k-mesh and more vacuum changed barriers by a mean of 0.02 eV (4% of their mean size) and at most 0.05 eV, and adsorption energies by a mean of 0.01 eV (1% or less of their mean size) and at most 0.01 eV. It changed one case's Ehrlich–Schwoebel barriers by more, from +0.09 to -0.06 eV by a hop, and from -0.07 to -0.16 by exchange. Wider terraces weren't tried. "], "meanings": "An adsorption energy is from the clean slab and the free atom, and is negative where the atom binds. The terrace's hop runs along the step, between the first and second rows behind the edge's own. A barrier for descending counts from the lowest site at the brink, or from the terrace's if the brink has none. An Ehrlich–Schwoebel barrier is the descent's saddle less that of the terrace's hop. In an exchange the adatom takes the place of an atom of the edge, and pushes it out to the step's foot. Exchange on the terrace and along the foot isn't covered, though on some (100) faces it is the terrace's easier move.", "energies_eV": {"barrier for hopping on the terrace": {"r²SCAN+rVV10": 0.509, "PBEsol": 0.7, "RPBE": 0.614}, "barrier for hopping along the step's foot": {"r²SCAN+rVV10": 0.701, "PBEsol": 0.706, "RPBE": 0.613}, "barrier for descending by a hop": {"r²SCAN+rVV10": 0.375, "PBEsol": 0.483, "RPBE": 0.295}, "adsorption energy at the step's foot": {"r²SCAN+rVV10": -6.149, "PBEsol": -7.107, "RPBE": -5.461}}, "agreement_between_methods": ["The barrier for hopping along the step's foot spans 0.093 eV among these 3 methods, or 14% of their mean size.", "The adsorption energy at the step's foot spans 1.646 eV among these 3 methods, or 26% of their mean size.", "They agree on the sign of each energy that more than one of them gives."], "rates_per_second": {"about": "At 25, 100, 250 and 400 °C, for crossing one copy of that saddle from the site that its barrier counts from, by transition-state theory with no tunnelling or recrossing. Every method takes r²SCAN+rVV10's prefactors, which treat the adatom alone, on a held slab, as a quantum harmonic oscillator. The prefactors haven't been checked against measurements, and an error of 0.1 eV in a barrier changes a rate 49-fold at 25 °C and 5.6-fold at 400 °C.", "hopping on the terrace": {"prefactor": "3.2e12, 3.2e12, 3.2e12, 3.2e12 (from vibrations of 3.3, 3.4 and 5.4 THz at the site, and 3.5 and 5.5 THz across the saddle)", "r²SCAN+rVV10": "8.1e3, 4.3e5, 4.0e7, 5.0e8", "PBEsol": "4.8e0, 1.1e3, 5.8e5, 1.8e7", "RPBE": "1.4e2, 1.6e4, 3.9e6, 8.1e7", "fastest_over_slowest": "1.7e3, 3.8e2, 69, 27"}, "hopping along the step's foot": {"prefactor": "1.5e12, 1.5e12, 1.5e12, 1.5e12 (from vibrations of 1.9, 3.2 and 6.1 THz at the site, and 4.9 and 5.0 THz across the saddle)", "r²SCAN+rVV10": "2.2e0, 5.2e2, 2.7e5, 8.6e6", "PBEsol": "1.8e0, 4.4e2, 2.4e5, 7.9e6", "RPBE": "6.6e1, 8.0e3, 1.9e6, 3.9e7", "fastest_over_slowest": "37, 18, 7.9, 5"}, "descending by a hop": {"prefactor": "1.9e12, 1.9e12, 1.9e12, 1.9e12 (from vibrations of 2.8, 3.1 and 5.9 THz at the site, and 4.0 and 6.5 THz across the saddle)", "r²SCAN+rVV10": "8.9e5, 1.7e7, 4.7e8, 3.0e9", "PBEsol": "1.3e4, 5.8e5, 4.3e7, 4.7e8", "RPBE": "2.0e7, 2.0e8, 2.8e9, 1.2e10", "fastest_over_slowest": "1.5e3, 3.5e2, 65, 26"}}, "sites_and_saddles_in_r²SCAN+rVV10": {"terrace site": {"nearest_neighbours_A": "2 Os at 2.42, 1 Os at 2.45", "distance_beyond_the_edge's_row_A": -3.82, "height_over_the_edge's_row_A": 1.84, "most_displaced_atom_of_the_slab": "Os, by 0.13 Å", "adatom's_Bader_charge_e": 0.02, "adatom's_Hirshfeld_moment_muB": 1.34, "cell's_moment_muB": 1.5, "change_in_the_work_function_eV": -0.36, "atoms_around_the_adatom_A": "Ru 0.00 0.00 0.00; Os 1.44 -0.42 -1.89; Os -1.45 -0.42 -1.89; Os 0.00 2.06 -1.34; Os 0.00 -2.68 -2.47; Os -2.76 1.97 -1.43; Os 2.76 1.97 -1.43; Os 0.00 0.88 -3.79"}, "saddle on the terrace": {"energy_over_the_terrace_site_eV": 0.509, "nearest_neighbours_A": "1 Os at 2.41, 1 Os at 2.43, 1 Os at 2.80", "distance_beyond_the_edge's_row_A": -3.27, "height_over_the_edge's_row_A": 1.97, "most_displaced_atom_of_the_slab": "Os, by 0.11 Å", "adatom's_Bader_charge_e": 0.12, "adatom's_Hirshfeld_moment_muB": 2.14, "cell's_moment_muB": 2.45, "change_in_the_work_function_eV": -0.39, "adatom's_rough_share_of_the_motion_along_the_path": 0.94, "atoms_around_the_adatom_A": "Ru 0.00 0.00 0.00; Os -0.48 -0.94 -2.17; Os 0.99 1.53 -1.61; Os -1.77 1.44 -1.62; Os 2.31 -0.88 -2.17; Os -0.42 3.66 -1.19; Os -3.17 -0.88 -2.19; Os 0.94 0.38 -4.04"}, "site at the brink": {"energy_over_the_terrace_site_eV": 0.115, "nearest_neighbours_A": "2 Os at 2.46, 1 Os at 2.47", "distance_beyond_the_edge's_row_A": -1.47, "height_over_the_edge's_row_A": 1.9, "most_displaced_atom_of_the_slab": "Os, by 0.10 Å", "adatom's_Bader_charge_e": 0.05, "adatom's_Hirshfeld_moment_muB": 1.75, "cell's_moment_muB": 1.53, "change_in_the_work_function_eV": -0.36, "atoms_around_the_adatom_A": "Ru 0.00 0.00 0.00; Os -1.43 -0.38 -1.97; Os 1.43 -0.38 -1.97; Os 0.00 1.92 -1.55; Os 2.75 1.87 -1.52; Os -2.75 1.87 -1.52; Os 0.00 -2.67 -2.53; Os 0.00 0.89 -3.87"}, "saddle of the descent by a hop": {"energy_over_the_terrace_site_eV": 0.49, "nearest_neighbours_A": "1 Os at 2.33, 1 Os at 2.34", "distance_beyond_the_edge's_row_A": 0.82, "height_over_the_edge's_row_A": 1.7, "most_displaced_atom_of_the_slab": "Os, by 0.10 Å", "adatom's_Bader_charge_e": 0.01, "adatom's_Hirshfeld_moment_muB": 1.4, "cell's_moment_muB": 1.2, "change_in_the_work_function_eV": -0.39, "adatom's_rough_share_of_the_motion_along_the_path": 0.99, "atoms_around_the_adatom_A": "Ru 0.00 0.00 0.00; Os 1.44 -0.41 -1.79; Os -1.45 -0.40 -1.79; Os 0.00 -2.61 -2.31; Os 0.00 1.00 -3.58; Os 2.75 -2.61 -2.33; Os -2.75 -2.61 -2.33"}, "site at the step's foot": {"nearest_neighbours_A": "1 Os at 2.51, 2 Os at 2.67, 2 Os at 2.68", "distance_beyond_the_edge's_row_A": 2.36, "height_over_the_edge's_row_A": 0.01, "most_displaced_atom_of_the_slab": "Os, by 0.07 Å", "adatom's_Bader_charge_e": 0.09, "adatom's_Hirshfeld_moment_muB": 1.71, "cell's_moment_muB": 2.29, "change_in_the_work_function_eV": -0.13, "atoms_around_the_adatom_A": "Ru 0.00 0.00 0.00; Os 0.00 -0.93 -2.34; Os -1.37 1.37 -1.84; Os 1.37 1.37 -1.84; Os -1.37 -2.24 -0.53; Os 1.37 -2.24 -0.53; Os -2.75 -0.89 -2.30; Os 2.75 -0.89 -2.30; Os 0.00 3.73 -1.36"}, "saddle along the step's foot": {"energy_over_the_terrace_site_eV": -0.029, "nearest_neighbours_A": "2 Os at 2.42, 2 Os at 2.84", "distance_beyond_the_edge's_row_A": 2.37, "height_over_the_edge's_row_A": 0.08, "most_displaced_atom_of_the_slab": "Os, by 0.06 Å", "adatom's_Bader_charge_e": 0.14, "adatom's_Hirshfeld_moment_muB": 1.66, "cell's_moment_muB": 1.79, "change_in_the_work_function_eV": -0.16, "adatom's_rough_share_of_the_motion_along_the_path": 0.96, "atoms_around_the_adatom_A": "Ru 0.00 0.00 0.00; Os 0.00 1.41 -1.97; Os 0.00 -2.35 -0.59; Os -1.37 -0.89 -2.32; Os 1.37 -0.89 -2.32; Os -2.74 -2.30 -0.58; Os 2.74 -2.30 -0.58; Os -2.73 1.39 -1.94; Os 2.73 1.40 -1.94"}}, "clean_surface": {"work_function_eV": {"r²SCAN+rVV10": 5.12, "PBEsol": 5.12, "RPBE": 4.86}}, "free_atom": {"moment_muB": {"r²SCAN+rVV10": 4.0, "PBEsol": 4.0, "RPBE": 4.0}}, "notes_on_the_results": {"doubts": ["The methods give the adatom unlike spins at its lowest site, with 1.7 μB in r²SCAN+rVV10, 0.0 μB in PBEsol and 0.0 μB in RPBE."]}, "run_times": ["r²SCAN+rVV10 relaxation of a bulk metal in the DFT code (2 atoms): 18 s on 8 vCPUs (AMD EPYC).", "r²SCAN+rVV10 relaxation of a clean slab (108 atoms): 79 s on one H100.", "search for sites and paths on the learned potential PET-MAD-S v1.6.0 (109 atoms): 906 s on 8 vCPUs (AMD EPYC).", "r²SCAN+rVV10 single points that steer the search in the DFT code, 8 runs (109 atoms): 40 to 62 s each on one H100.", "search for sites and paths on the learned potential PET-MAD-S v1.6.0, corrected to the DFT points so far (109 atoms): 288 s on 16 vCPUs (Intel Xeon).", "search for sites and paths on the learned potential PET-MAD-S v1.6.0, corrected to the DFT points so far, 9 runs (109 atoms): 232 to 1,239 s each on 8 vCPUs (AMD EPYC, Intel Xeon).", "r²SCAN+rVV10 points that settle a minimum, and its search for lower states, in the DFT code, 4 runs (109 atoms): 93 to 154 s each on one H100.", "r²SCAN+rVV10 points that settle a saddle, and its search for lower states, in the DFT code, 4 runs (109 atoms): 131 to 164 s each on one H100.", "r²SCAN+rVV10 single point of a clean slab, with the search for lower states, in the DFT code (108 atoms): 69 s on one H100.", "r²SCAN+rVV10 states of a free atom in the DFT code (1 atoms): 60 s on 8 vCPUs (AMD EPYC).", "r²SCAN+rVV10 single points for the adatom's vibrations in the DFT code, 6 runs (109 atoms): 80 to 109 s each on one H100.", "PBEsol relaxation of a bulk metal in the DFT code (2 atoms): 9 s on 8 vCPUs (AMD EPYC).", "PBEsol relaxation of a clean slab, 2 runs (108 atoms): 11 to 28 s each on one H100.", "PBEsol single point of a clean slab, with the search for lower states, in the DFT code (108 atoms): 27 s on one H100.", "PBEsol states of a free atom in the DFT code (1 atoms): 14 s on 8 vCPUs (AMD EPYC).", "PBEsol points that settle a minimum, and its search for lower states, in the DFT code, 3 runs (109 atoms): 53 to 69 s each on one H100.", "PBEsol points that settle a saddle, and its search for lower states, in the DFT code, 4 runs (109 atoms): 63 to 113 s each on one H100.", "PBEsol single points that steer the search in the DFT code, 2 runs (109 atoms): 15 to 26 s each on one H100.", "RPBE relaxation of a bulk metal in the DFT code (2 atoms): 9 s on 8 vCPUs (AMD EPYC).", "RPBE relaxation of a clean slab, 2 runs (108 atoms): 10 to 28 s each on one H100.", "RPBE single point of a clean slab, with the search for lower states, in the DFT code (108 atoms): 32 s on one H100.", "RPBE states of a free atom in the DFT code (1 atoms): 16 s on 8 vCPUs (AMD EPYC).", "RPBE points that settle a minimum, and its search for lower states, in the DFT code, 4 runs (109 atoms): 45 to 88 s each on one H100.", "RPBE points that settle a saddle, and its search for lower states, in the DFT code, 4 runs (109 atoms): 56 to 76 s each on one H100.", "RPBE single points that steer the search in the DFT code, 3 runs (109 atoms): 20 to 23 s each on one H100."]}